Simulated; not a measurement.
{"formula": "CrPHS", "space_group": "R3m", "property": "refractive index and optical absorption", "method": {"name": "r²SCAN+rVV10 by independent particles, moved to HSE06's gap, without excitons, local fields, phonons or spin–orbit coupling", "program": "dft", "known_error": "In our tests on 54 crystals with direct gaps over 1.2 eV, it missed the refractive index measured below the gap by 3% on average, while Abbe numbers were about a quarter too high, and absorption near the edge was often only half the measured."}, "notes": ["Local fields would lower the index and the absorption most for light polarised perpendicular to its layers. In our tests on four layered semiconductors, that index less the one within the layers was 0.2 to 0.6 too high, so a large birefringence may be half the real one, and a small one many times too small or of the wrong sign.", "The onsets share the error of HSE06's gap. In our tests on eight compounds of Cr, Fe, Co or Ni without moments, HSE06's gap was always wider than the measured one, by 0.5 to 2.3 eV, about as much as it lay above plain r²SCAN's.", "Coordinates of k are in the reciprocal axes of the conventional cell."], "caution": "Some of these results are doubtful; see the notes after them.", "values": {"refractive_index_at_long_wavelengths": 3.67, "electronic_permittivity": 13.5, "refractive_index_at_589_nm": 3.9, "refractive_index_at_589_nm_by_polarisation": {"across c": 4.24, "along c": 3.18}, "birefringence_at_long_wavelengths": 1.15, "birefringence_at_589_nm": 1.064, "abbe_number": null, "onset_of_direct_absorption_at_1_per_μm_eV": 1.2, "onset_above_band_gap_eV": 0.0, "onset_of_direct_absorption_at_10_per_μm_eV": 1.22, "direct_absorption_at_589_nm_per_μm": 19, "efficiency_of_an_ideal_solar_cell_0.5_μm_thick_by_direct_absorption_percent": 33.3}, "structure": {"cell": {"a": 3.109, "c": 19.382}, "sites": [["Cr", "3a", 0, 0, 0], ["P", "3a", 0, 0, 0.4042], ["H", "3a", 0, 0, 0.4774], ["S", "3a", 0, 0, 0.26]], "relaxed_in": "r²SCAN+rVV10", "starting_structure": "a calculated one from the Alexandria database"}, "ground_state": {"method": "r²SCAN+rVV10", "program": "dft", "energy_above_hull_meV_per_atom": 207, "magnetic_order": "none"}, "notes_on_the_results": {"notes": ["Every transition is moved up by 0.39 eV, which makes the least direct gap 1.20 eV, as in HSE06. That is also its band gap.", "The transition across r²SCAN+rVV10's least direct gap, at a point near k = (0.33, 0.33, 0.46), is weak: its Kane energy 2|p|²/m is 0.81 eV, as a mean over polarisations (1.2 across c and 0.00 along c). No transition at that point up to 3.0 eV higher has a mean Kane energy of 1 eV. But absorption is strong just above that gap, so the transition across the least direct gap doesn't describe the edge.", "Some polarisation reaches 1 per μm at 1.20 eV, and at 2.14 eV all of them do, a spread of 0.94 eV. By axis, it is first reached at 1.20 eV across c and 2.14 eV along c.", "Up to 8 eV, the mean ε₂, smoothed by 0.1 eV, has 5 peaks, of which the lowest in energy and the most prominent are 8.0 at 1.4 eV, 15 at 2.7 eV, 12 at 5.3 eV and 14 at 5.9 eV.", "Light of 589 nm lies above the direct gap, so the index there is the real part of a complex one, which we haven't tested and which can change fast with the wavelength. The mean index rises by 0.4193 from 656 to 486 nm, for an Abbe number of 6.9, which doesn't count, since the crystal absorbs at or near those wavelengths.", "Sunlight (AM1.5G) offers 39.9 mA/cm² above the band gap of 1.20 eV, of which a film 500 nm thick on a mirror, with no reflection at its front, absorbs 39.9. With only the radiative loss of a perfect absorber with that gap, a film's efficiency would be 33.3%.", "The remaining notes are on the crystal's structure and ground state.", "The crystal's relaxation began in space group Cm with 4 atoms in the primitive cell, and ended within 0.03 Å of the higher symmetry of space group R3m.", "At its size, the gap in r²SCAN+rVV10 is typically 20 to 40% too narrow, by our tests, and can be under half the real one."]}, "run_times": {"this_property": ["HSE06 single point with band energies (4 atoms, 300 k-points, bands at 7 k-points): 19 s on 16 vCPUs (Intel Xeon).", "HSE06 single point (4 atoms, 300 k-points): 20 s on 16 vCPUs (Intel Xeon).", "r²SCAN+rVV10 single point with independent-particle optics (4 atoms, 605 k-points, 31 bands, k·p interpolation between the k-points): 44 s on 4 vCPUs (Intel Xeon).", "r²SCAN+rVV10 single point with independent-particle optics (4 atoms, 605 k-points, 1 k-point for the optics, 11 empty bands): 29 s on 4 vCPUs (Intel Xeon).", "Together these used 15 vCPU-minutes."]}}